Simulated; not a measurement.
{"formula": "Cd2SnGeP4", "space_group": "I-4", "property": "quasiparticle band gap", "method": {"name": "G₀W₀ from r²SCAN, without phonons or spin–orbit coupling, but for the values that name the coupling", "program": "dft", "known_error": "In our tests on 16 semiconductors with heavy atoms, none an oxide, G₀W₀ from r²SCAN missed the measured band gap by 0.2 eV on average without spin–orbit coupling, and by 0.13 with it."}, "notes": ["For the gap with spin–orbit coupling, each band edge is moved as the coupling moves it in r²SCAN.", "The DFT code gives the quasiparticle levels, and our own scripts extrapolate them in plane waves and k-points and interpolate them onto a denser mesh of k-points."], "structure": {"cell": {"a": 5.845, "c": 11.227}, "sites": [["Cd", "2a", 0, 0, 0], ["Cd", "2c", 0, 0.5, 0.25], ["Sn", "2b", 0, 0, 0.5], ["Ge", "2d", 0, 0.5, 0.75], ["P", "8g", 0.2293, 0.2649, 0.6309]], "relaxed_in": "r²SCAN", "starting_structure": "a calculated one from the Open Quantum Materials Database"}, "values": {"band_gap_eV": 1.37, "gap_type": "direct", "valence_top_at": "Γ", "conduction_bottom_at": "Γ", "least_direct_gap_eV": 1.37, "numerical_error_eV": 0.06, "quasiparticle_weight_at_valence_top": 0.76, "quasiparticle_weight_at_conduction_bottom": 0.78, "gap_between_the_same_states_in_r²SCAN_eV": 1.01, "gap_between_the_same_states_with_bare_exchange_eV": 6.2, "band_gap_with_spin_orbit_eV": 1.36, "least_direct_gap_with_spin_orbit_eV": 1.36}, "ground_state": {"method": "r²SCAN", "program": "dft", "energy_above_hull_meV_per_atom": 4, "band_gap_eV": 1.01, "band_gap_with_spin_orbit_eV": 1.01, "magnetic_order": "none"}, "notes_on_the_results": {"notes": ["On 64 k-points, with the screening and the empty bands cut off at 100 eV, G₀W₀'s gap is an unconverged 1.39 eV. Extrapolating the mesh, from 32 and 64 points, changes that by +0.03 eV. Extrapolating the basis, by runs with harder PAW files and cutoffs of up to 260 eV on a coarser mesh, and by a remainder that is fitted to higher cutoffs in small cells, changes it by −0.05 eV. The numerical error is about ±0.06 eV, mostly from the basis.", "Spin–orbit coupling changes r²SCAN's gap by under 0.02 eV."]}, "run_times": {"this_property": ["G₀W₀@r²SCAN quasiparticle energies with their ground state, 5 runs (8 atoms): from 7 s (4 k-points, 479 bands, 100 eV screening cutoff) to 91 s (4 k-points, 1,873 bands, 260 eV screening cutoff) on 4 vCPUs (AMD EPYC), summing to 2.7 min.", "G₀W₀@r²SCAN quasiparticle energies with their ground state (8 atoms, 4×4×4 k-mesh, 479 bands, 100 eV screening cutoff): 27 s on 16 vCPUs (AMD EPYC).", "r²SCAN single point with band energies (8 atoms, 4×4×4 k-mesh, bands at 11 k-points): 6 s on 4 vCPUs (AMD EPYC).", "r²SCAN+SOC single point with band energies (8 atoms, 4×4×4 k-mesh, with a search for the band edges over many further k-points): 14 s on 4 vCPUs (AMD EPYC 9R45).", "Together these used 19 vCPU-minutes."]}}